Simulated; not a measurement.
{"formula": "Ca3Zn8Al", "space_group": "R3m", "property": "relaxed structure and formation energy", "method": {"name": "r²SCAN", "program": "dft", "known_error": "On alloys and other crystals with few anions or none in our tests, it missed measured formation enthalpies by 0.05 eV per atom and volumes by 1.5% on average. Its competing phases and elements may have used any of our builds. Put on one zero, their energies agreed within 0.13 meV per atom in nine of ten, but about one magnetic run in fifty ended in another state."}, "notes": ["A learned potential took the relaxation's first steps, and DFT finished it. No distortion of lower symmetry was looked for, except any that an order of spins or orbitals brings, so the crystal may be unstable against one.", "The hull is built from a list of measured and predicted phases of these elements, in the same method. Most of those were relaxed by a learned potential and then loosely by DFT, which in a few left the potential's cell as it was.", "The states at the Fermi level are averaged over about 0.1 eV.", "A label such as Ca1 counts that element's sites, in the structure's order.", "The formation energy is relative to fcc Ca, hcp Zn and fcc Al.", "Our list of phases has no other structure of this formula, so none was compared."], "values": {"formation_energy_eV_per_atom": -0.199, "energy_above_hull_meV_per_atom": 105, "cohesive_energy_eV_per_atom": 2.0, "band_gap_eV": 0.0, "states_at_fermi_level_per_eV_per_atom": 0.39, "unenhanced_sommerfeld_coefficient_mJ_per_K2_per_mol_of_atoms": 0.91, "density_g_per_cm3": 5.03, "volume_Å3_per_atom": 18.42, "magnetic_order": "none", "dimensions_of_bonding": 3, "is_polar": true, "nearest_neighbours_Å": {"Zn–Zn": 2.65, "Zn–Al": 2.98, "Ca–Zn": 3.08}, "neighbours": {"Ca1": "12 Zn (3 at 3.08 and 9 at 3.16 Å), 3 Al at 3.25 Å and 1 Ca at 3.30 Å", "Ca2": "12 Zn (6 at 3.17, 3 at 3.18 and 3 at 3.19 Å) and 4 Ca (1 at 3.30 and 3 at 3.35 Å)", "Ca3": "12 Zn (6 at 3.12, 3 at 3.18 and 3 at 3.28 Å), 1 Al at 3.31 Å and 3 Ca at 3.35 Å", "Zn1": "6 Zn (3 at 2.65 and 3 at 2.67 Å), 3 Al at 3.15 Å and 3 Ca at 3.16 Å [icosahedron]", "Zn2": "6 Zn (3 at 2.68 and 3 at 2.74 Å) and 6 Ca at 3.18 Å [icosahedron]", "Zn3": "6 Zn at 2.67 to 2.72 Å, 4 Ca (1 at 3.08, 2 at 3.12 and 1 at 3.19 Å) and 2 Al at 3.22 Å [icosahedron]", "Zn4": "6 Zn at 2.65 to 2.74 Å, 1 Al at 2.98 Å and 5 Ca (2 at 3.16, 2 at 3.17 and 1 at 3.28 Å) [icosahedron]", "Al": "12 Zn (3 at 2.98, 3 at 3.15 and 6 at 3.22 Å) and 4 Ca (3 at 3.25 and 1 at 3.31 Å)"}, "lowest_mixture_of_other_formulas": [{"formula": "CaZn2", "space_group": "Imma", "share_of_atoms": 0.458, "formation_energy_eV_per_atom": -0.318, "structure_is_from": "the Materials Project"}, {"formula": "CaZn5", "space_group": "P6/mmm", "share_of_atoms": 0.333, "formation_energy_eV_per_atom": -0.263, "structure_is_from": "the Materials Project"}, {"formula": "CaZn2Al2", "space_group": "I4/mmm", "share_of_atoms": 0.208, "formation_energy_eV_per_atom": -0.338, "structure_is_from": "the Materials Project"}], "energy_above_that_mixture_meV_per_atom": 105}, "structure": {"cell": {"a": 5.405, "c": 26.216}, "sites": [["Ca", "3a", 0, 0, 0], ["Ca", "3a", 0, 0, 0.1258], ["Ca", "3a", 0, 0, 0.5057], ["Zn", "3a", 0, 0, 0.3141], ["Zn", "3a", 0, 0, 0.8148], ["Zn", "9b", 0.1657, 0.8343, 0.8984], ["Zn", "9b", 0.1671, 0.8329, 0.3956], ["Al", "3a", 0, 0, 0.6319]], "relaxed_in": "r²SCAN", "before_relaxation": {"source": "a calculated one from the Alexandria database", "space_group": "R3m", "cell": {"a": 5.497, "c": 26.504}, "sites": [["Ca", "3a", 0, 0, 0], ["Ca", "3a", 0, 0, 0.1271], ["Ca", "3a", 0, 0, 0.5076], ["Zn", "3a", 0, 0, 0.3151], ["Zn", "3a", 0, 0, 0.8154], ["Zn", "9b", 0.1659, 0.8341, 0.8994], ["Zn", "9b", 0.1673, 0.8327, 0.3966], ["Al", "3a", 0, 0, 0.6323]]}}, "notes_on_the_results": {"notes": ["No lower state came from starting with parallel or opposed spins."]}, "run_times": {"relaxation_and_ground_state": ["The learned potential PET-MAD, first guess at the structure, which DFT may not use (12 atoms): 17 s on 4 vCPUs (AMD EPYC).", "r²SCAN single point, 9 runs (12 atoms): from 8 s (49 k-points, spin-polarised) to 62 s (196 k-points, spin-polarised, light settings) on 4 vCPUs, summing to 4.2 min.", "r²SCAN single point, 2 runs (24 atoms, 98 k-points, spin-polarised, light settings): 21 s each on 16 vCPUs (Intel Xeon).", "r²SCAN relaxation (12 atoms, 196 k-points, 5 steps): 22 s on 16 vCPUs (Intel Xeon).", "r²SCAN single point with band energies (12 atoms, 242 k-points, bands at 98 k-points): 13 s on 16 vCPUs (AMD EPYC).", "Together these used 39 vCPU-minutes."]}}